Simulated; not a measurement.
{"formula": "FeBr3", "space_group": "R-3", "property": "electronic permittivity and Born charges", "method": {"name": "HSE06 perturbation theory, with the ions held, on the structure from r²SCAN+U+rVV10 (U = 2.5 eV on Fe), in its magnetic order", "program": "dft", "known_error": "In our tests of HSE06 on 15 magnetic insulators, beside four in which it gave no value or didn't finish, the electronic permittivity was typically 6% from the measured one, and no crystal's mean error was much over 10%, except in two compounds of Eu, whose values were 20 and 51% too high, but no tested crystal was made of layers or chains."}, "notes": ["The indices and the reflectance, at normal incidence, hold well below the gap and above the vibrations, and the polarisability is by Clausius and Mossotti's relation. A single permittivity is a mean over directions, and the single index and the reflectance follow from the mean electronic permittivity. The principal indices are listed lowest first, and the birefringence is their spread.", "Tensors have x along a and y in the plane of a and b, and a Born tensor is that of the atom at its site's listed position, with a row for each direction of the field.", "The structure's stability wasn't tested in HSE06.", "The remaining notes are on the crystal's structure and ground state.", "In our tests on five chlorides and bromides, the gap in r²SCAN with a U was up to 1.5 eV too narrow.", "r²SCAN+U+rVV10 can choose the wrong magnetic order, or give one to a crystal that really has none."], "structure": {"cell": {"a": 6.43, "c": 18.416}, "sites": [["Fe", "6c", 0, 0, 0.1664], ["Br", "18f", 0.0009, 0.3529, 0.4202]], "relaxed_in": "r²SCAN+U+rVV10 (U = 2.5 eV on Fe)", "starting_structure": "a calculated one from the Materials Project"}, "values": {"electronic_permittivity": 5.05, "refractive_index": 2.25, "principal_refractive_indices": [2.014, 2.354, 2.354], "birefringence": 0.34, "reflectance_below_the_gap": 0.147, "electronic_polarisability_Å3_per_formula_unit": 15.1, "electronic_permittivity_tensor": [[5.54, 0, 0], [0, 5.54, 0], [0, 0, 4.05]], "born_charges_e": [{"site": "Fe", "mean": 3.33, "tensor": [[4.08, 0, 0], [0, 4.08, 0], [0, 0, 1.81]]}, {"site": "Br", "mean": -1.11, "tensor": [[-1.74, -0.63, 0.15], [-0.63, -0.99, -0.22], [0.16, -0.25, -0.6]]}]}, "ground_state": {"method": "r²SCAN+U+rVV10", "program": "dft", "energy_above_hull_meV_per_atom": 0, "magnetic_order": "antiferromagnetic"}, "run_times": {"this_property": ["HSE06 single point (16 atoms, 16 k-points, spin-polarised): 39 s on 16 vCPUs (AMD EPYC).", "HSE06 DFPT permittivity and Born charges with their ground state (16 atoms, 16 k-points, further k-points of its own for the field's response, spin-polarised): 4.6 min on 32 vCPUs (AMD EPYC).", "Together these used 2.6 vCPU-hours."]}}